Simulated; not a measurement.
{"formula": "Rb4SrF6", "space_group": "R-3c", "property": "electric field gradients and quadrupole couplings", "method": {"name": "r²SCAN", "program": "dft", "known_error": "In our tests on 74 crystals, 83 quadrupole couplings of various elements lay typically 10% from the measured ones, and within 25% four times in five, though small ones can be far off."}, "notes": ["The gradients are for atoms at rest. Vzz is the tensor's principal value of largest size. A coupling is the size of eQVzz/h, for the isotope's tabulated quadrupole moment Q (Stone, IAEA, INDC(NDS)-0833, 2021). A site's number counts its element's sites in the structure's order.", "The remaining notes are on the crystal's structure and ground state.", "The gap of a halide in r²SCAN is typically 25 to 35% too narrow, by our tests."], "caution": "Some of these results are doubtful; see the notes after them.", "values": {"sites": {"Rb1": {"Vzz_1e21_V_per_m2": -5.54, "asymmetry": 0.0, "Vzz_axis": "along c", "isotope": "87Rb", "quadrupole_coupling_size_MHz": 17.9, "highest_NQR_line_MHz": 8.94}, "Rb2": {"Vzz_1e21_V_per_m2": -1.88, "asymmetry": 0.34, "Vzz_axis": "at 52° to its shortest bond (to F)", "isotope": "87Rb", "quadrupole_coupling_size_MHz": 6.08, "highest_NQR_line_MHz": 3.1}, "Sr": {"Vzz_1e21_V_per_m2": -0.25, "asymmetry": 0.0, "isotope": "87Sr", "quadrupole_coupling_size_MHz": 1.87, "highest_NQR_line_MHz": 0.312}, "F": {"Vzz_1e21_V_per_m2": -0.67, "asymmetry": 0.87}}}, "structure": {"cell": {"a": 10.934, "c": 13.614}, "sites": [["Rb", "6a", 0, 0, 0.25], ["Rb", "18e", 0.3579, 0, 0.25], ["Sr", "6b", 0, 0, 0], ["F", "36f", 0.0266, 0.1881, 0.3966]], "relaxed_in": "r²SCAN", "starting_structure": "a calculated one from the Alexandria database"}, "ground_state": {"method": "r²SCAN", "program": "dft", "energy_above_hull_meV_per_atom": 49, "magnetic_order": "none"}, "notes_on_the_results": {"notes": ["Where the asymmetry is near 1, Vzz's sign and axis say little."]}, "run_times": {"this_property": ["r²SCAN single point with electric field gradients (22 atoms, 108 k-points): 9 s on 4 vCPUs (AMD EPYC)."]}}